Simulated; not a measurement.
{"formula": "Bi2Sn2O7", "space_group": "Fd-3m", "property": "orbital make-up of the electronic states", "method": {"name": "r²SCAN, with Löwdin's projections of the states", "program": "our DFT code", "known_error": "In our tests on 61 crystals, our DFT code and VASP agreed within 0.05 eV on a centre and 1 point on a share nine times in ten, but another choice of orbitals often changes a share by 10 to 60% of itself, and typically moves a centre by 0.1 eV, or by 0.3 for an early metal's d and 0.7 for a metal's p."}, "notes": ["Our DFT code projects the states on free atoms' orbitals, made orthogonal by Löwdin's method, and our own script averages over energy, so counts and shares are approximate.", "A shell's centre is the mean energy of the middle 80% of its filled states, over all its element's atoms, and its marks are the means around their 10% and 90% points. Its count includes its share of the bonds, so a formally empty shell has one too.", "What a shell has below the lowest energy that is counted, as in the 2s bands of N, O and F, is left out, so its count can be short.", "Energies are from the valence-band top, and states are counted down to −12 eV, or −17 for Bi 6s and Sn 5s. A shell may have gaps between its marks, so its centre is a mean and needn't be a level. Weight in a distant band can pull a mark far out, and the centre too.", "The shares of the highest filled and the lowest empty state are means over any states that are degenerate with them. Those within 0.3 eV can differ, since a flatter band nearby can outweigh that state.", "The rest of the states lies in shells that aren't named, such as most elements' outer s, or in no orbital, as between the atoms.", "These states are calculated without spin–orbit coupling, which would split Bi 6p and Sn 5p.", "The remaining notes are on the crystal's structure and ground state.", "A real form can lie above another if it is made at high pressure or temperature. DFT can also misrank two forms, as r²SCAN puts rutile above anatase, and hcp Co above bcc.", "With spin–orbit coupling a gap in r²SCAN is usually too narrow, so it needn't be nearer the real one than the gap without."], "caution": "The crystal's structure or ground state is in some doubt; see the notes after the results.", "structure": {"origin_choice": 2, "cell": {"a": 10.625}, "sites": [["Bi", "16c", 0, 0, 0], ["Sn", "16d", 0.5, 0.5, 0.5], ["O", "8a", 0.125, 0.125, 0.125], ["O", "48f", 0.4191, 0.125, 0.125]], "relaxed_in": "r²SCAN", "starting_structure": "a calculated one from the Materials Project"}, "values": {"filled_shells": {"Bi 6s": {"electrons_per_atom": 1.9, "centre_eV": -8.13, "lower_mark_eV": -9.7, "upper_mark_eV": -0.3}, "Bi 6p": {"electrons_per_atom": 1.3, "centre_eV": -3.59, "lower_mark_eV": -4.8, "upper_mark_eV": -2.1}, "Sn 5s": {"electrons_per_atom": 0.6, "centre_eV": -6.35, "lower_mark_eV": -7.8, "upper_mark_eV": -4.1}, "Sn 5p": {"electrons_per_atom": 0.9, "centre_eV": -3.83, "lower_mark_eV": -5.3, "upper_mark_eV": -2.0}, "O 2p": {"electrons_per_atom": 5.0, "centre_eV": -2.38, "lower_mark_eV": -5.4, "upper_mark_eV": -0.6}}, "shares_within_0.3_eV_of_the_valence_band_top_percent": {"O 2p": 77, "Bi 6s": 20, "the rest": 2}, "shares_within_0.3_eV_of_the_conduction_band_bottom_percent": {"Bi 6p": 68, "Sn 5p": 5, "O 2p": 4, "the rest": 22}, "shares_of_the_highest_filled_state_percent": {"O 2p": 78, "Bi 6s": 20, "the rest": 2}, "shares_of_the_lowest_empty_state_percent": {"Bi 6p": 69, "Sn 5p": 5, "O 2p": 1, "the rest": 24}}, "ground_state": {"method": "r²SCAN", "program": "our DFT code", "energy_above_hull_meV_per_atom": 22, "magnetic_order": "none"}, "notes_on_the_results": {"notes": ["The remaining notes are on the crystal's structure and ground state.", "The crystal lies 22 meV per atom above another structure of this formula, one from OQMD in space group Cc.", "Without spin–orbit coupling, a wide gap in r²SCAN of an oxide of Bi is typically within about 10% of the measured edge of absorption."]}, "run_times": {"this_property": ["Our DFT code, r²SCAN single point with density of states (22 atoms, 4×4×4 k-mesh, 9×9×9 k-mesh for the density of states): 8 s on 16 vCPUs (AMD EPYC)."]}}